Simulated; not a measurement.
{"formula": "BiAlBr6", "space_group": "P-1", "property": "electronic permittivity and Born charges", "method": {"name": "HSE06 perturbation theory, with the ions held, on the structure from r²SCAN+rVV10", "program": "dft", "known_error": "In our tests of HSE06 on 19 crystals without moments, the electronic permittivity was typically 2% from the measured one, and at worst 35% too low."}, "notes": ["The indices and the reflectance, at normal incidence, hold well below the gap and above the vibrations, and the polarisability is by Clausius and Mossotti's relation. A single permittivity is a mean over directions, and the single index and the reflectance follow from the mean electronic permittivity. The principal indices are listed lowest first, and the birefringence is their spread.", "Tensors have x along a and y in the plane of a and b, and a Born tensor is that of the atom at its site's listed position, with a row for each direction of the field. An element's sites are numbered in the structure's order.", "The structure's stability wasn't tested in HSE06.", "The values leave out spin–orbit coupling.", "The remaining notes are on the crystal's structure and ground state.", "Without spin–orbit coupling, the gap in r²SCAN+rVV10 of a compound of Pb, Bi or Po can be far wider than the real one, as it is in PbTe and Bi₂Te₃.", "With spin–orbit coupling a gap in r²SCAN+rVV10 is usually too narrow, so it needn't be nearer the real one than the gap without."], "caution": "Some of these results are doubtful; see the notes after them.", "values": {"electronic_permittivity": 3.78, "refractive_index": 1.94, "principal_refractive_indices": [1.883, 1.924, 2.024], "birefringence": 0.141, "reflectance_below_the_gap": 0.103, "electronic_polarisability_Å3_per_formula_unit": 29.9, "electronic_permittivity_tensor": [[3.58, -0.08, -0.09], [-0.08, 3.77, 0.15], [-0.09, 0.15, 4.0]], "born_charges_e": [{"site": "Bi", "mean": 3.92, "tensor": [[3.47, -0.01, -0.29], [-0.13, 3.83, 0.47], [-0.32, 0.36, 4.47]]}, {"site": "Al", "mean": 2.57, "tensor": [[1.67, -0.45, -0.3], [-0.14, 2.92, -0.05], [-0.09, 0.16, 3.11]]}, {"site": "Br1", "mean": -0.93, "tensor": [[-0.88, -0.04, -0.03], [-0.05, -0.61, -0.01], [-0.12, 0.05, -1.3]]}, {"site": "Br2", "mean": -1.27, "tensor": [[-0.87, 0.48, 0.22], [0.62, -0.86, -0.76], [0.29, -0.62, -2.07]]}, {"site": "Br3", "mean": -0.91, "tensor": [[-0.72, -0.64, 0.16], [-0.7, -1.58, 0.32], [0.07, 0.12, -0.43]]}, {"site": "Br4", "mean": -1.17, "tensor": [[-1.13, 0.76, 0.3], [0.6, -1.56, -0.54], [0.3, -0.71, -0.82]]}, {"site": "Br5", "mean": -1.1, "tensor": [[-0.63, -0.16, -0.08], [-0.21, -1.75, 0.56], [-0.09, 0.59, -0.91]]}, {"site": "Br6", "mean": -1.11, "tensor": [[-0.9, 0.06, 0.03], [0.01, -0.38, 0.02], [-0.04, 0.05, -2.05]]}]}, "structure": {"cell": {"a": 7.604, "b": 7.715, "c": 9.662, "alpha": 103.99, "beta": 102.38, "gamma": 100.58}, "sites": [["Bi", "2i", 0.0196, 0.1968, 0.2075], ["Al", "2i", 0.2253, 0.3198, 0.6563], ["Br", "2i", 0.0869, 0.7588, 0.4597], ["Br", "2i", 0.2033, 0.9328, 0.0936], ["Br", "2i", 0.2102, 0.469, 0.1444], ["Br", "2i", 0.3194, 0.6314, 0.7926], ["Br", "2i", 0.3186, 0.1559, 0.8154], ["Br", "2i", 0.3672, 0.2589, 0.464]], "relaxed_in": "r²SCAN+rVV10", "starting_structure": "a measured one from the Crystallography Open Database"}, "ground_state": {"method": "r²SCAN+rVV10", "program": "dft", "energy_above_hull_meV_per_atom": 1, "magnetic_order": "none"}, "notes_on_the_results": {"notes": ["Those differ slightly, which adds to the error of any difference between the runs, and can by itself fail a check.", "The field's k-mesh was a little too coarse. So HSE06's response is corrected by two thirds of the change that r²SCAN shows from that mesh to a converged one, since HSE06's electronic permittivity changed by about that share in our tests. Uncorrected, the mean electronic permittivity is 3.71."]}, "run_times": {"this_property": ["HSE06 single point (16 atoms, 6 k-points): 14 s on 16 vCPUs (AMD EPYC).", "HSE06 DFPT permittivity and Born charges with their ground state (16 atoms, 6 k-points): 11 min on 16 vCPUs (AMD EPYC).", "r²SCAN DFPT permittivity and Born charges with their ground state (16 atoms, 6 k-points): 47 s on 16 vCPUs (AMD EPYC).", "r²SCAN DFPT permittivity and Born charges with their ground state (16 atoms, 18 k-points, further k-points of its own for the field's response): 40 s on 16 vCPUs (AMD EPYC).", "Together these used 3.4 vCPU-hours."]}}